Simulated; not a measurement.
{"formula": "PaTi6Sn4", "space_group": "R-3m", "property": "orbital make-up of the electronic states", "method": {"name": "r²SCAN, with Löwdin's projections of the states", "program": "our DFT code", "known_error": "In our tests on 61 crystals, our DFT code and VASP agreed within 0.05 eV on a centre and 1 point on a share nine times in ten, but another choice of orbitals often changes a share by 10 to 60% of itself, and typically moves a centre by 0.1 eV, or by 0.3 for an early metal's d and 0.7 for a metal's p."}, "notes": ["Our DFT code projects the states on free atoms' orbitals, made orthogonal by Löwdin's method, and our own script averages over energy, so counts and shares are approximate.", "A shell's centre is the mean energy of the middle 80% of its filled states, over all its element's atoms, and its marks are the means around their 10% and 90% points. Its count includes its share of the bonds, so a formally empty shell has one too.", "Energies are from the Fermi level, and states are counted down to −12 eV, or −17 for Pa 6d, Ti 3d, Sn 5s and Sn 5p. A shell may have gaps between its marks, so its centre is a mean and needn't be a level. Weight in a distant band can pull a mark far out, and the centre too.", "In reality the 5f states of Pa are much changed by spin–orbit coupling and by correlation, which are left out, so their figures are only a rough guide.", "Densities of states are of both spins, and are converged to about 5%, except beside narrow peaks and in dips. Those at the Fermi level are averaged over about 0.1 eV, so beside a steep edge they take in its tail.", "The rest of the states lies in shells that aren't named, such as most elements' outer s, or in no orbital, as between the atoms. Most metals' empty p shells aren't projected on, so their neighbours' counts and shares take in part of that weight.", "The d shell of Pa is wide enough to take in part of the neighbours' states, so its weight in the filled states and at the Fermi level can be too high.", "These states are calculated without spin–orbit coupling, which would split Sn 5p.", "The remaining notes are on the crystal's structure and ground state.", "Few compounds of Pa have been made, so a missing competing phase is likelier than usual.", "A partly filled 5f shell has several states in r²SCAN, and a calculation can end in one that is up to 0.1 eV per atom above the lowest, with another gap and another ranking of the magnetic orders. In our tests, r²SCAN's volumes for metals with moments on uranium, plutonium or americium ran from 6% too small to 15% too large.", "The ground state's moments on protactinium are the spins alone, without the orbital moments that spin–orbit coupling brings. The real moments on protactinium, and their order, may be quite different, and in many such metals they vanish.", "DFT can miss strong correlation in the 5f bands of protactinium, so the real states at the Fermi level may be quite different.", "r²SCAN can give a metal moments that are too large, or that the real one lacks, and can choose the wrong order."], "structure": {"cell": {"a": 5.786, "c": 23.007}, "sites": [["Pa", "3a", 0, 0, 0], ["Ti", "18h", 0.1609, 0.8391, 0.4368], ["Sn", "6c", 0, 0, 0.1307], ["Sn", "6c", 0, 0, 0.3319]], "relaxed_in": "r²SCAN", "starting_structure": "a guess, made by putting other elements into another crystal's structure, and relaxing or resizing it with learned potentials"}, "values": {"filled_shells": {"Pa 6d": {"electrons_per_atom": 3.4, "centre_eV": -2.43, "lower_mark_eV": -7.2, "upper_mark_eV": -0.5}, "Pa 5f": {"electrons_per_atom": 1.6, "centre_eV": -0.69, "lower_mark_eV": -2.8, "upper_mark_eV": -0.1}, "Ti 3d": {"electrons_per_atom": 2.9, "centre_eV": -1.38, "lower_mark_eV": -3.7, "upper_mark_eV": -0.3}, "Sn 5s": {"electrons_per_atom": 1.3, "centre_eV": -7.87, "lower_mark_eV": -9.1, "upper_mark_eV": -4.7}, "Sn 5p": {"electrons_per_atom": 3.0, "centre_eV": -2.75, "lower_mark_eV": -5.0, "upper_mark_eV": -1.1}}, "states_at_the_fermi_level_per_eV_per_atom": 0.62, "mean_states_per_eV_per_atom_in_ranges_from_the_fermi_level": {"−1.5 to 0 eV": 0.98, "−0.3 to 0 eV": 0.82, "0 to 0.3 eV": 0.65, "0 to 1.5 eV": 1.27}, "shares_at_the_fermi_level_percent": {"Ti 3d": 70, "Pa 5f": 14, "Sn 5p": 5, "Pa 6d": 5, "the rest": 5}, "states_at_the_fermi_level_per_eV_per_atom_of_its_element": {"Pa 6d": 0.33, "Pa 5f": 0.94, "Ti 3d": 0.8, "Sn 5s": 0.008, "Sn 5p": 0.088}}, "ground_state": {"method": "r²SCAN", "program": "our DFT code", "energy_above_hull_meV_per_atom": 0, "magnetic_order": "ferrimagnetic"}, "notes_on_the_results": {"notes": ["Within 1.5 eV of the Fermi level the density of states, per eV and atom and averaged over about 0.1 eV, is highest (1.93) at the upper end of that range. Within 1.5 eV of the Fermi level it is lowest (0.62) at the Fermi level."]}, "run_times": {"this_property": ["Our DFT code, r²SCAN single point with density of states (11 atoms, 7×7×7 k-mesh, 14×14×14 k-mesh for the density of states, spin-polarised): 98 s on 16 vCPUs (Intel Xeon)."]}}